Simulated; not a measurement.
{"formula": "LaB6", "space_group": "Pm-3m", "property": "the elastic constants, and the bulk, shear and Young's moduli", "method": {"name": "small strains, starting from the crystal as relaxed in AM05", "program": "VASP 6.6.1", "run_in": "AM05", "as_run": ["VASP strained the relaxed crystal, in AM05."], "in_general": "The cell is strained slightly along each independent direction, its atoms are relaxed, and the elastic constants are read from the stresses, in the ground state's own method and magnetic order. The moduli are Hill's means for a dense polycrystal at 0 K. They say how a perfect crystal gives at first, and nothing of when it yields or breaks. Our DFT code, VASP or ABINIT gives the forces and stresses, and our own scripts fit the constants to them. Outside our DFT code they also relax the atoms, and they correct VASP's stress for its cutoff."}, "notes": ["VASP strained the relaxed crystal, in AM05."], "values": {"bulk_modulus_in_GPa": 180, "shear_modulus_in_GPa": 132, "Young's_modulus_in_GPa": 319}, "structure": {"cell": {"a": 4.128}, "sites": [["La", "1a", 0, 0, 0], ["B", "6f", 0.1997, 0.5, 0.5]], "relaxed_in": "AM05", "starting_structure": "a measured one from the Crystallography Open Database"}, "notes_on_the_results": {"notes": ["Elastic constants in GPa (atoms relaxed under strains of about 2%): C₁₁ = 488, C₁₂ = 25.8, C₄₄ = 89.4.", "A polycrystal, by Hill's mean: bulk modulus 180 GPa, shear modulus 132 GPa, Young's modulus 319 GPa, Poisson's ratio 0.20."]}, "run_times": {"this_calculation": ["The learned potential PET-OMat, finite-difference Hessian to precondition DFT's relaxation, 2 runs (7 atoms): 13 to 14 s each on 4 vCPUs (AMD EPYC).", "VASP, AM05 relaxation in a fixed cell for the elastic constants, 2 runs (7 atoms, 16×16×16 k-mesh, 3 steps): 4.3 to 4.8 min each on 16 vCPUs (AMD EPYC).", "Together these used 2.5 vCPU-hours."]}}